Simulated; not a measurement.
{"material": "amorphous Mg₂₈Ta₂₆Hf₂₄Al₂₂ oxide", "family": "amorphous high-κ oxides", "design": {"base": "Ta", "second": "Hf", "second_percent": 24, "third": "Al", "third_percent": 22, "fourth": "Mg", "fourth_percent": 28, "nitrogen": 0}, "nominal_atomic_percent": {"Al": 8.03, "Hf": 8.76, "Mg": 10.22, "O": 63.5, "Ta": 9.49}, "method": "The learned potential PET-MAD-S 1.6 cooled 6 melts of about 103 atoms (starting temperature 4300 to 4500 K) at 94 to 98 K/ps, with its pressure corrected to DFT's, to 45% of their starting temperature, and then to 300 K in a few ps. r²SCAN+rVV10 then relaxed each glass's atoms and volume at 0 K. Springs kept the hot anions from pairing. So fast a quench leaves more disorder than a real glass has, and the composition may really crystallise or unmix. VASP then calculated the cells in r²SCAN+rVV10 at one k-point, without spin. A cell counts as relaxed if no force is over 0.15 eV/Å. A learned potential proposes how the ions follow a strain or a field, and directions in which it slides are pinned. That can leave one cell's modulus a fifth too high. The moduli are Voigt's averages, an upper bound. Neighbours are counted within 1.32 times the cation's usual distance to its three nearest anions, and their means are over the cations. The mean bond length averages each kind of bond's median. The formation energy is from the elements' crystals and molecules, whose runs had their own cutoff and k-meshes, with no correction. The electrons' responses are plain r²SCAN's. The spectrum is of independent electrons on a finer mesh, with the empty bands raised by HSE06's shift. Tauc's line is fitted where α is 30,000 to 200,000 per cm, and no gap is given where it ends well below the cells' lowest transitions. The index is at 633 nm, from ε∞ in a finite field, with that spectrum's dispersion.", "check_against_measurements": {"summary": "Against measurements on dense films and bulk glasses of oxides and oxynitrides, this method's mean error, and its root-mean-square error in a change, were: density 1% low and 5% (45 cases); Young's modulus 18% low and 21% (29 cases); index 1% high and 3% (34 cases); dielectric constant κ 3% low and 37% (76 cases); Tauc gap 13% low and 23% (31 cases, and 1 with no value). Over amorphous materials of all sorts, they were 1% high and 2% for 50 bond lengths, and 1% high and 13% for 53 coordination numbers. No formation energy or thermal conductivity was compared.", "properties": {"density": {"bar": "met", "least_change_taken_as_resolved": "12%"}, "Young's modulus": {"bar": "missed, with an error in a change of 21% (23% among films), against a bar of 11% and 64% for predicting no change", "least_change_taken_as_resolved": "26%"}, "refractive index": {"bar": "missed, with an error in a change of 4.1% among films, against a bar of 3.5% and 19% for predicting no change", "least_change_taken_as_resolved": "7%"}, "dielectric constant κ": {"bar": "missed, with an error in a change of 37% (45% among films), against a bar of 15% and 90% for predicting no change", "least_change_taken_as_resolved": "57%"}, "Tauc gap": {"bar": "missed, with an error in a change of 23%, against a bar of 9% and 39% for predicting no change", "least_change_taken_as_resolved": "26%"}, "mean bond length": {"bar": "missed, with an error in a change of 2.7% among films, against a bar of 2% and 22% for predicting no change", "least_change_taken_as_resolved": "4%"}, "mean coordination number": {"bar": "missed, with an error in a change of 13% (15% among films), against a bar of 10% and 69% for predicting no change", "least_change_taken_as_resolved": "17%"}}}, "density_g_per_cm3": {"mean": 6.736, "standard_error": 0.077, "cells": 6}, "youngs_modulus_gpa": {"mean": 129.52, "standard_error": 7.185, "cells": 6}, "refractive_index": {"mean": 1.964, "standard_error": 0.014, "cells": 4}, "static_dielectric_constant": {"mean": 17.035, "standard_error": 0.937, "cells": 4}, "tauc_gap_ev": {"mean": 5.054, "standard_error": 0.078, "cells": 4}, "mean_coordination": {"mean": 5.529, "standard_error": 0.068, "cells": 6}, "mean_bond_length_angstrom": {"mean": 2.003, "standard_error": 0.008, "cells": 6}, "formation_energy_ev_per_atom": {"mean": -3.239, "standard_error": 0.009, "cells": 6}, "reuss_lower_bound_on_youngs_modulus_gpa": 114.603, "neighbours": {"Al": {"O": {"number": 4.673, "median_distance_angstrom": 1.817}}, "Hf": {"O": {"number": 6.296, "median_distance_angstrom": 2.104}}, "Mg": {"O": {"number": 5.286, "median_distance_angstrom": 2.058}}, "O": {"Al": {"number": 0.584, "median_distance_angstrom": 1.817}, "Hf": {"number": 0.867, "median_distance_angstrom": 2.104}, "Mg": {"number": 0.849, "median_distance_angstrom": 2.058}, "Ta": {"number": 0.872, "median_distance_angstrom": 1.975}}, "Ta": {"O": {"number": 5.797, "median_distance_angstrom": 1.975}}}, "spectrum": {"note": "Near and below the gap it includes the defect states that so fast a quench leaves.", "photon_energy_ev": [4.1, 4.6, 5.1, 5.6, 6.1, 6.6, 7.1, 7.6, 8.1], "epsilon_2": [0.0, 0.011, 0.044, 0.437, 1.452, 2.634, 3.345, 3.769, 3.985]}, "notes_on_the_results": {"remarks": ["HSE06's highest filled and lowest empty levels at Γ, which may be a defect's, lie 4.55, 5.19, 5.16, 5.02 eV apart in the cells. It puts the six levels on each side of the gap 1.12 eV further apart, on average, than r²SCAN does.", "Tauc's line is fitted to the cells' mean r²SCAN spectrum of independent electrons, raised by that much, where α is 30,000 to 200,000 cm⁻¹. α first reaches 10,000 cm⁻¹ at 5.20 eV and 100,000 cm⁻¹ at 5.85 eV.", "The cells' own indices are 1.978, 1.963, 1.925, 1.991, and those cells' mean density is 6.775 g/cm³."]}, "run_times": ["melt and quench on the learned potential PET-MAD-S 1.6 (with VASP's single points, to correct its pressure), 6 runs (101 to 104 atoms): 3,559 to 6,380 s each on 4 vCPUs (Intel Xeon).", "r²SCAN+rVV10 relaxation in VASP, 6 runs (101 to 104 atoms): 310 to 1,341 s each on 16 vCPUs (AMD EPYC, Intel Xeon).", "r²SCAN response to a field in VASP, 4 runs (101 to 104 atoms): 719 to 1,993 s each on 16 vCPUs (AMD EPYC, Intel Xeon).", "r²SCAN+rVV10 force constants in VASP, 4 runs (101 to 104 atoms): 396 to 773 s each on 16 vCPUs (AMD EPYC, Intel Xeon).", "r²SCAN+rVV10 elastic constants in VASP, 6 runs (101 to 104 atoms): 601 to 1,327 s each on 16 vCPUs (AMD EPYC, Intel Xeon).", "HSE06 levels in VASP, 4 runs (101 to 104 atoms): 157 to 236 s each on 16 vCPUs (AMD EPYC, Intel Xeon).", "r²SCAN optical spectrum in VASP, 4 runs (101 to 104 atoms): 569 to 696 s each on 16 vCPUs (AMD EPYC, Intel Xeon)."]}